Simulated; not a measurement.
{"formula": "Zr2Pd4Cu3", "space_group": "C2/m", "property": "Bader charges", "method": {"name": "r²SCAN, with Bader's analysis of the density", "program": "our DFT code", "known_error": "In our tests on over 100 crystals, our DFT code's and VASP's mean charges of an element differed by 0.01 e in the median, and by about 0.3 e at most, in perchlorates, where our DFT code's match a calculation with all the electrons."}, "notes": ["Sites are numbered by element in the order of the structure's list, and are given only where an element's atoms differ by 0.05 e or more.", "A Bader charge is not an oxidation state: in a salt it's usually smaller, and in an alloy it also counts how the atoms share the space.", "Our own script averages the atoms' charges, and gives any maximum of the density on a bond between two like atoms of a non-metal or metalloid to those atoms.", "Electrons between the atoms, as in an electride, count as an atom's unless the density has a maximum there."], "values": {"mean_charges_e": {"Zr": 1.72, "Pd": -0.72, "Cu": -0.19}, "charges_of_unlike_sites_e": {"Pd1": -0.69, "Pd2": -0.75, "Cu1": -0.15, "Cu2": -0.21}, "mean_basin_volumes_Å3": {"Zr": 12.8, "Pd": 17.7, "Cu": 13.2}}, "structure": {"cell": {"a": 8.735, "b": 3.959, "c": 8.295, "beta": 108.37}, "sites": [["Zr", "4i", 0.3235, 0, 0.7705], ["Pd", "4i", 0.0169, 0, 0.3396], ["Pd", "4i", 0.3396, 0, 0.1109], ["Cu", "2a", 0, 0, 0], ["Cu", "4i", 0.3457, 0, 0.4485]], "relaxed_in": "r²SCAN", "starting_structure": "a calculated one from the Alexandria database"}, "ground_state": {"method": "r²SCAN", "program": "our DFT code", "energy_above_hull_meV_per_atom": 79, "magnetic_order": "none"}, "run_times": {"this_property": ["Our DFT code, r²SCAN single point with Bader charges (9 atoms, 675 k-points): 26 s on 16 vCPUs (Intel Xeon)."]}}